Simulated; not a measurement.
{"title": "SiCl₃CH₃(g) → SiCl₂CH₃* + Cl*, at two neighbouring top atoms (bare Si and bare Si) on otherwise H-covered 4H-SiC(0001)", "sort": "dissociative adsorption", "process": "epitaxy on 4H-SiC from the vapour, or its doping, pretreatment or contamination", "equation": "SiCl₃CH₃(g) → SiCl₂CH₃* + Cl*", "surface": "H-covered 4H-SiC(0001): the face that ends in Si. Each dangling bond bears H, except at the reacting site. The site is two neighbouring top atoms (Si and Si), which are bare. What it costs to uncover a site isn't counted. In the equation, * marks a group on the surface.", "molecules": ["methyltrichlorosilane"], "series": [{"series": "dissociative adsorption, as the reaction changes (crystal: 4H-SiC; face: (0001); cover of the other sites: H; at two neighbouring top atoms (bare Si and bare Si))", "what_changes": "the reaction", "here": "SiCl₃CH₃(g) → SiCl₂CH₃* + Cl*"}, {"series": "dissociative adsorption, as the face changes (reaction: SiCl₃CH₃(g) → SiCl₂CH₃* + Cl*; crystal: 4H-SiC; cover of the other sites: H)", "what_changes": "the face", "here": "(0001), at two neighbouring top atoms (bare Si and bare Si)"}], "method": {"slab": "The slab has 8 atomic layers, and was built at the bulk's r²SCAN+rVV10 lattice constants. Its lowest two layers are held, as is the underside's ending of H. The top's reconstruction and cover were chosen, and weren't tested against others. For this record DFT relaxed all but the 36 held atoms of the slab's 118 (Si₄₈C₄₈H₂₂), in a periodic cell of 10.65 by 10.65 Å at 120° (0.98 nm²) that is 27.5 Å high.", "dft": "Plane-wave PAW DFT in our DFT code, with a cutoff of 510 eV (around which the plane waves fade out), a 2×2 mesh of k-points shifted from Γ by 0.5 and 0.5 of a step, Gaussian smearing of 0.02 eV and a dipole correction. Each gas is one molecule in a box, at the same cutoff. Structures were converged on r²SCAN+rVV10's own forces, to 0.03 eV/Å unless a doubt says otherwise, by our optimiser, in which a learned potential only chooses the next point. Each energy is then a single point with a search for lower electronic states, magnetic ones included. The values in HSE06-D3(BJ), rev-vdW-DF2 and RPBE are such single points on r²SCAN+rVV10's structures, and not those methods' own minima or saddles. RPBE has no dispersion term, so can put a state that dispersion binds, as it does a large adsorbed molecule, far too high.", "search": "Paths were searched with the potential PET-MAD (PET-MAD-S 1.6, learned from r²SCAN without spin), with D3(BJ) added. From 2 choices of reacting atoms it relaxed 99 poses with the bonds half made, tried to climb from 5 of them to saddles, and drove the bonds from 10 other starts, and found 7 paths, repeats included. 3 of the lowest paths were then tried in DFT. The record gives one that runs downhill from the gas if there is one, and otherwise the lowest, preferring those without side reactions. Each saddle has a negative curvature in DFT, and was followed down on both sides. A lower path, or another reaction altogether, may exist. Any barrier between the gas and the path's start wasn't searched for in DFT.", "zero_point_terms": "They are harmonic, from the vibrations of 20 atoms at and around the reacting bonds, with all the others held. Each is for r²SCAN+rVV10's own states, and needn't suit a method whose value is between others.", "warnings": "The optimiser's points go through the program's interface for dynamics, which can warn of a trajectory's energy whenever the search jumps to an unrelated structure. A real change of electronic state at a given structure shows against its single point, and is then listed as a doubt."}, "known_errors": ["This sort of step missed our check against measurements. Against 3 measured activation energies of hydrides' and HCl's sticking on Si(001) and Ge(001), with zero-point terms added and the lowest of our mechanisms for each, r²SCAN+rVV10 was off by 0.33 eV on average (98% of their mean size), and too low in each. On the same structures the error was 0.26 eV (77%) in HSE06-D3(BJ), 0.21 eV (62%) in rev-vdW-DF2, 0.19 eV (57%) in RPBE. An apparent activation energy of sticking is only a rough measure of the saddle's energy from the gas.", "In 94 random steps of this kind, a second search with two to four times the tries found a path more than 0.1 eV lower, or one with no barrier, in 6, where barriers averaged 1.0 eV. Six slower ones hadn't ended, and neither search can find a mechanism that wasn't among its routes.", "On our structures, mostly of non-metals, VASP's single points repeated 133 of r²SCAN+rVV10's barriers to 0.008 eV on average (1% of their mean size), and 159 reaction energies to 0.012 eV (1%). A finer k-mesh moved such values by under 0.01 eV on average (under 1%), and by 0.17 eV at most.", "Energies are electronic ones, extrapolated to no smearing, with no zero-point, thermal or entropy terms and no spin–orbit coupling. They hold for this slab and coverage, and the slab's size wasn't varied for this case."], "doubts": ["Some of these results are doubtful; see the notes after them."], "reacting_bonds": {"site_and_mechanism": "SiCl₂CH₃ goes to a surface Si atom and Cl to the other", "bonds_to_form": ["Si119–Si5", "Cl124–Si1"], "bonds_to_break": ["Si119–Cl124"]}, "outcome": "One saddle was found on the path.", "values": [{"quantity": "barrier", "definition": "The energy of the saddle less that of the adsorbed complex. The path itself starts 0.21 eV above the latter, and no barrier between those two was calculated. In rev-vdW-DF2, another of the path's saddles or minima gives a larger value, which is the one given.", "eV": {"r²SCAN+rVV10": 0.22, "HSE06-D3(BJ)": 0.03, "rev-vdW-DF2": 0.01, "RPBE": 0.52}, "agreement": "The slab's 3 methods with dispersion span 0.21 eV, or 95% of r²SCAN+rVV10's value.", "zero_point_term_to_add_eV": {"r²SCAN+rVV10": 0.0}}, {"quantity": "saddle's energy from the gas", "definition": "The energy of the saddle less that of the reactants apart. It's negative where the saddle lies below the gas's level.", "eV": {"r²SCAN+rVV10": -0.1, "HSE06-D3(BJ)": -0.45, "rev-vdW-DF2": -0.35, "RPBE": 0.69}, "agreement": "The slab's 3 methods with dispersion agree on the sign, and span 0.35 eV. RPBE, without dispersion, has the opposite sign to r²SCAN+rVV10.", "zero_point_term_to_add_eV": {"r²SCAN+rVV10": 0.01}}, {"quantity": "reverse barrier", "definition": "The energy of the saddle less that of the path's end.", "eV": {"r²SCAN+rVV10": 2.47, "HSE06-D3(BJ)": 2.64, "rev-vdW-DF2": 2.29, "RPBE": 2.03}, "agreement": "The slab's 3 methods with dispersion span 0.35 eV, or 14% of r²SCAN+rVV10's value.", "zero_point_term_to_add_eV": {"r²SCAN+rVV10": -0.05}}, {"quantity": "largest rise", "definition": "Each method's own largest rise from one state to a later one, between the reactants and the products, among the states that it calculated. In r²SCAN+rVV10 it's from the adsorbed complex to the saddle.", "eV": {"r²SCAN+rVV10": 0.22, "HSE06-D3(BJ)": 0.05, "rev-vdW-DF2": 0.01, "RPBE": 0.69}, "agreement": "The slab's 3 methods with dispersion span 0.21 eV, or 95% of r²SCAN+rVV10's value.", "zero_point_term_to_add_eV": {"r²SCAN+rVV10": 0.0}}, {"quantity": "adsorption energy", "definition": "The energy of the adsorbed complex less that of the reactants apart. It's negative where the gas binds, before it reacts. Only places near the reacting sites were searched.", "eV": {"r²SCAN+rVV10": -0.32, "HSE06-D3(BJ)": -0.48, "rev-vdW-DF2": -0.33, "RPBE": 0.17}, "agreement": "The slab's 3 methods with dispersion agree on the sign, and span 0.16 eV, or 50% of r²SCAN+rVV10's value. RPBE, without dispersion, has the opposite sign to r²SCAN+rVV10.", "zero_point_term_to_add_eV": {"r²SCAN+rVV10": 0.01}}, {"quantity": "reaction energy", "definition": "The energy of the path's end less that of the reactants apart. It's negative where the step releases energy. The product is the minimum in which this path ends, and may not be the lowest.", "eV": {"r²SCAN+rVV10": -2.57, "HSE06-D3(BJ)": -3.09, "rev-vdW-DF2": -2.64, "RPBE": -1.34}, "agreement": "The slab's 3 methods with dispersion agree on the sign, and span 0.52 eV, or 20% of r²SCAN+rVV10's value. RPBE, without dispersion, has the same sign as r²SCAN+rVV10.", "zero_point_term_to_add_eV": {"r²SCAN+rVV10": 0.06}}, {"quantity": "reaction energy to the lowest product found", "definition": "The same equation's energy, to the lowest product of a separate search over sites and conformers, which a learned potential proposed and DFT relaxed. No path to that product was calculated. This case's series take this value. Its route or site, before it relaxed: SiCl₂CH₃ goes to a surface Si atom and Cl to the other. In it Si1 is bonded to C23, C13, C15 and Cl124; Si5 is bonded to C19, C18, C15 and Si119; Si119 is bonded to C120, Cl125, Cl126 and Si5; Cl124 is bonded to Si1.", "eV": {"r²SCAN+rVV10": -2.63, "HSE06-D3(BJ)": -3.14, "rev-vdW-DF2": -2.68, "RPBE": -1.37}, "agreement": "The slab's 3 methods with dispersion agree on the sign, and span 0.51 eV, or 19% of r²SCAN+rVV10's value. RPBE, without dispersion, has the same sign as r²SCAN+rVV10."}], "rate_constants": {"about": "log₁₀ of rates in s⁻¹ over one saddle at one site, by harmonic transition-state theory. Each takes its method's energies, and r²SCAN+rVV10's quantum vibrations of the atoms that the zero-point terms cover, with those under 50 cm⁻¹ raised to that. The spread is that of the methods with dispersion. It isn't the whole error, since tunnelling, other paths, anharmonic motion and the other atoms' entropy are left out. None is given where a barrier is too low for the theory, or from a molecule that the method binds by under 3kT. They haven't been checked against measurements, and aren't rates of growth or etching.", "tables": [{"of": "From the gas over the saddle. It's for a free site and an ideal gas at 1 Torr, and holds while adsorbed molecules mostly desorb again. None is given where they would mostly fill the site.", "rates": [{"celsius": 1100, "log10_per_second": {"r²SCAN+rVV10": 1.2, "HSE06-D3(BJ)": 2.5, "rev-vdW-DF2": 2.1, "RPBE": -1.7}, "spread_in_decades": 1.3}, {"celsius": 1350, "log10_per_second": {"r²SCAN+rVV10": 1.3, "HSE06-D3(BJ)": 2.3, "rev-vdW-DF2": 2.0, "RPBE": -1.2}, "spread_in_decades": 1.0}, {"celsius": 1600, "log10_per_second": {"r²SCAN+rVV10": 1.3, "HSE06-D3(BJ)": 2.3, "rev-vdW-DF2": 2.0, "RPBE": -0.8}, "spread_in_decades": 1.0}]}, {"of": "Backwards from the path's end over the saddle.", "rates": [{"celsius": 1100, "log10_per_second": {"r²SCAN+rVV10": 4.6, "HSE06-D3(BJ)": 4.0, "rev-vdW-DF2": 5.3, "RPBE": 6.3}, "spread_in_decades": 1.3}, {"celsius": 1350, "log10_per_second": {"r²SCAN+rVV10": 6.0, "HSE06-D3(BJ)": 5.5, "rev-vdW-DF2": 6.6, "RPBE": 7.4}, "spread_in_decades": 1.1}, {"celsius": 1600, "log10_per_second": {"r²SCAN+rVV10": 7.1, "HSE06-D3(BJ)": 6.6, "rev-vdW-DF2": 7.5, "RPBE": 8.3}, "spread_in_decades": 0.9}]}]}, "notes": ["rev-vdW-DF2's values are less sure, since the program warned of the adsorbed complex (changed order).", "RPBE's values are less sure, since the program warned of the adsorbed complex (changed order)."], "states": {"about": "All of these are r²SCAN+rVV10's, unless a key names another method. An atom's number is its place in the cell, and a bonded neighbour is any atom within about 1.3 times the sum of the covalent radii, which at a saddle can be a mere contact. Energies count from the surface before the step, with any arriving gas far away. An imaginary wavenumber is from DFT's curvature along a direction that the optimiser's model gave, so its size is a lower limit. Stiff vibrations are the harmonic ones above 1300 cm⁻¹, of the atoms around the reacting bonds alone. Atoms' moments are Hirshfeld's. A slab's gap and edges are those of the whole thin slab at its k-points, surface states and underside included, so they aren't the material's own. Those points omit Γ, so they can overstate even the slab's gap, and serve only to compare states. Where a molecule has no bound empty level, its LUMO is a state of its box. The dipole is the whole cell's, and is positive where its positive end is on top.", "in_order": [{"state": "the surface before the step", "is": "a minimum", "bonded_neighbours_Å": {"Si1": "C23 1.88, C15 1.88, C13 1.88", "Si5": "C19 1.88, C15 1.88, C18 1.88"}, "bader_charges_e": {"Si1": 2.16, "Si5": 2.16}, "moments_muB": {"cell": -2.0, "Si1": -0.61, "Si5": -0.61, "C15": -0.11}, "gap_eV": {"r²SCAN+rVV10": 1.67, "HSE06-D3(BJ)": 2.09}, "band_edges_from_the_vacuum_eV": {"r²SCAN+rVV10": {"highest_filled": -5.28, "lowest_empty": -3.61}, "HSE06-D3(BJ)": {"highest_filled": -5.52, "lowest_empty": -3.43}}, "dipole_e_Å": -1.01}, {"state": "the arriving gas", "is": "a molecule of SiCH₃Cl₃", "lengths_Å": {"Si119–Cl124": 2.04}, "stiff_vibrations_per_cm": [1442, 1444, 3042, 3129, 3130], "bonded_neighbours_Å": {"Si119": "C120 1.84, Cl124 2.04, Cl126 2.04, Cl125 2.04", "Cl124": "Si119 2.04"}, "bader_charges_e": {"Si119": 2.99, "Cl124": -0.78}, "homo_lumo_gap_eV": {"r²SCAN+rVV10": 7.47, "HSE06-D3(BJ)": 8.01}}, {"state": "the adsorbed complex", "is": "a minimum off the path, the lowest that was found with the gas whole, which may lie at another site", "energy_eV": -0.32, "lengths_Å": {"Si119–Cl124": 2.05, "Cl124–Si1": 3.72, "H122–H116": 2.35}, "stiff_vibrations_per_cm": [1435, 1439, 3033, 3114, 3125], "bonded_neighbours_Å": {"Si1": "C23 1.88, C13 1.88, C15 1.88", "H116": "Si10 1.49", "Si119": "C120 1.84, Cl126 2.04, Cl125 2.04, Cl124 2.05", "H122": "C120 1.09", "Cl124": "Si119 2.05"}, "bader_charges_e": {"Si1": 2.18, "H116": -0.7, "Si119": 2.99, "H122": 0.04, "Cl124": -0.79, "sum over the atoms from the gas": -0.03}, "moments_muB": {"cell": -2.0, "Si1": -0.58, "Si5": -0.57}, "gap_eV": {"r²SCAN+rVV10": 1.51, "HSE06-D3(BJ)": 1.94}, "dipole_e_Å": -1.06}, {"state": "the path's start", "is": "a minimum", "energy_eV": -0.11, "lengths_Å": {"Si119–Si5": 4.02, "Cl124–Si1": 2.5, "Si119–Cl124": 2.14}, "stiff_vibrations_per_cm": [1421, 1441, 3022, 3113, 3134], "bonded_neighbours_Å": {"Si1": "C15 1.80, C13 1.83, C23 1.83, Cl124 2.50", "Si5": "C19 1.96, C18 1.97, C15 1.98", "Si119": "C120 1.83, Cl126 2.02, Cl125 2.04, Cl124 2.14", "Cl124": "Si119 2.14, Si1 2.50"}, "bader_charges_e": {"Si1": 2.77, "Si5": 1.58, "Si119": 2.95, "Cl124": -0.78, "sum over the atoms from the gas": -0.01}, "gap_eV": {"r²SCAN+rVV10": 1.14, "HSE06-D3(BJ)": 1.61}, "dipole_e_Å": -0.69}, {"state": "the saddle", "is": "a saddle", "energy_eV": -0.1, "lengths_Å": {"Si119–Si5": 3.71, "Cl124–Si1": 2.41, "Si119–Cl124": 2.17}, "angles_deg": {"Cl124–Si119–Si5": 72, "Si119–Cl124–Si1": 130}, "imaginary_wavenumber_per_cm": 52, "stiff_vibrations_per_cm": [1419, 1444, 3028, 3114, 3167], "bonded_neighbours_Å": {"Si1": "C15 1.80, C13 1.84, C23 1.84, Cl124 2.41", "Si5": "C19 1.96, C18 1.97, C15 1.97", "Si119": "C120 1.83, Cl126 2.02, Cl125 2.06, Cl124 2.17", "Cl124": "Si119 2.17, Si1 2.41"}, "bader_charges_e": {"Si1": 2.81, "Si5": 1.58, "Si119": 2.91, "Cl124": -0.79, "sum over the atoms from the gas": -0.05}, "gap_eV": {"r²SCAN+rVV10": 1.36, "HSE06-D3(BJ)": 1.85}, "dipole_e_Å": -0.76}, {"state": "the path's end", "is": "a minimum", "energy_eV": -2.57, "lengths_Å": {"Si119–Si5": 2.54, "Cl124–Si1": 2.07, "Si119–Cl124": 3.39}, "stiff_vibrations_per_cm": [1443, 1449, 3036, 3113, 3168], "bonded_neighbours_Å": {"Si1": "C23 1.86, C13 1.87, C15 1.87, Cl124 2.07", "Si5": "C18 1.90, C19 1.90, C15 1.91, Si119 2.54", "Si119": "C120 1.86, Cl125 2.07, Cl126 2.08, Si5 2.54", "Cl124": "Si1 2.07"}, "bader_charges_e": {"Si1": 2.92, "Si5": 2.19, "Si119": 2.12, "Cl124": -0.78, "sum over the atoms from the gas": -0.86}, "gap_eV": {"r²SCAN+rVV10": 3.11, "HSE06-D3(BJ)": 3.71}, "dipole_e_Å": -1.16}]}, "structures": {"about": "Positions in Å of the reacting groups and the atoms that hold them, with the vacuum along +z. The slab is periodic in its plane, so two bonded atoms may be printed a cell apart. The minima and saddles are r²SCAN+rVV10's.", "the path's start": "Si1 1.76 0.02 15.03; Si5 1.78 3.10 15.48; C13 3.55 0.00 14.64; C15 0.89 1.54 14.64; C18 3.55 3.08 14.63; C19 0.89 4.61 14.62; C23 0.88 -1.54 14.65; Si119 1.84 1.39 19.11; C120 3.30 2.48 19.06; H121 4.22 1.90 19.04; H122 3.25 3.14 18.20; H123 3.28 3.08 19.98; Cl124 1.75 -0.05 17.53; Cl125 1.96 0.12 20.70; Cl126 0.07 2.36 19.22", "the saddle": "Si1 1.76 0.03 15.06; Si5 1.78 3.08 15.48; C13 3.55 0.00 14.64; C15 0.88 1.54 14.63; C18 3.55 3.08 14.63; C19 0.89 4.61 14.63; C23 0.89 -1.54 14.65; Si119 1.83 1.63 18.90; C120 3.37 2.62 18.97; H121 4.24 1.96 18.97; H122 3.44 3.33 18.15; H123 3.33 3.14 19.93; Cl124 1.74 0.00 17.47; Cl125 1.85 0.40 20.55; Cl126 0.09 2.65 19.02", "the path's end": "Si1 1.78 -0.02 15.21; Si5 1.79 3.09 15.38; C13 3.55 0.00 14.62; C15 0.89 1.54 14.70; C18 3.55 3.07 14.67; C19 0.89 4.61 14.67; C23 0.89 -1.54 14.62; Si119 1.91 3.17 17.92; C120 3.37 2.43 18.80; H121 3.50 1.36 18.65; H122 4.29 2.95 18.53; H123 3.18 2.62 19.86; Cl124 1.79 -0.15 17.28; Cl125 0.20 2.43 18.81; Cl126 1.96 5.09 18.71"}, "notes_on_the_results": {"doubts": ["The total spin changes between the reactants apart and the path's start. The crossing between the spin states wasn't calculated, and may lie higher or slow the step.", "The program warned of the electronic state or energy of the surface before the step (changed order).", "The single point of the adsorbed complex has a force of 0.12 eV/Å, where the run that made its structure had 0.02."]}, "run_times": ["relaxations with the learned potential PET-MAD and D3(BJ) (118 atoms): 30 s on 8 vCPUs (Intel Xeon).", "r²SCAN+rVV10 relaxation in our DFT code, with the learned potential PET-MAD choosing the steps, 11 runs (118 to 126 atoms): 98 to 1,136 s each on 16 vCPUs (AMD EPYC, Intel Xeon).", "r²SCAN+rVV10 single point in our DFT code, with a search for lower electronic states, 14 runs (118 to 126 atoms): 95 to 884 s each on 16 vCPUs (AMD EPYC, Intel Xeon, Intel Xeon 6975P-C).", "search for the step's paths with the learned potential PET-MAD and D3(BJ) (126 atoms): 2,347 s on 16 vCPUs (AMD EPYC).", "r²SCAN+rVV10 relaxation of a molecule in our DFT code, with the learned potential PET-MAD choosing the steps (8 atoms): 47 s on 8 vCPUs (Intel Xeon).", "r²SCAN+rVV10 single point of a molecule in our DFT code, with a search for lower electronic states (8 atoms): 38 s on 8 vCPUs (Intel Xeon).", "r²SCAN+rVV10 search for saddles and their ends in our DFT code, with the learned potential PET-MAD choosing the steps (126 atoms): 2,556 s on 16 vCPUs (Intel Xeon).", "search for the lowest product with the learned potential PET-MAD and D3(BJ) (126 atoms): 397 s on 16 vCPUs (AMD EPYC).", "rev-vdW-DF2 single point in our DFT code, with a search for lower electronic states, 2 runs (118 to 126 atoms): 90 to 98 s each on 16 vCPUs (AMD EPYC, Intel Xeon).", "RPBE single point in our DFT code, with a search for lower electronic states, 2 runs (118 to 126 atoms): 82 to 86 s each on 16 vCPUs (AMD EPYC, Intel Xeon).", "HSE06-D3(BJ) single point in our DFT code, with a search for lower electronic states (126 atoms): 20 s on one H100.", "ωB97M-V single point in our DFT code, with a search for lower electronic states (126 atoms): 45 s on one H100.", "rev-vdW-DF2 single point of a molecule in our DFT code, with a search for lower electronic states (8 atoms): 15 s on 8 vCPUs (AMD EPYC).", "RPBE single point of a molecule in our DFT code, with a search for lower electronic states (8 atoms): 8 s on 8 vCPUs (AMD EPYC).", "HSE06-D3(BJ) single point of a molecule in our DFT code, with a search for lower electronic states (8 atoms): 18 s on 8 vCPUs (AMD EPYC).", "HSE06-D3(BJ) single point in our DFT code, with a search for lower electronic states (118 atoms): 232 s on 16 vCPUs (AMD EPYC).", "rev-vdW-DF2 single points on 4 structures in our DFT code, with a search for lower electronic states (126 atoms): 537 s on 16 vCPUs (AMD EPYC).", "RPBE single points on 4 structures in our DFT code, with a search for lower electronic states (126 atoms): 459 s on 16 vCPUs (AMD EPYC).", "HSE06-D3(BJ) single points on 4 structures in our DFT code, with a search for lower electronic states (126 atoms): 70 s on one H100.", "r²SCAN+rVV10 force constants by finite differences in our DFT code, 5 runs (118 to 126 atoms): 1,312 to 2,960 s each on 16 vCPUs (AMD EPYC, Intel Xeon).", "r²SCAN+rVV10 force constants by finite differences in our DFT code (8 atoms): 116 s on 8 vCPUs (AMD EPYC)."]}